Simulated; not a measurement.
{"formula": "In2Ti2O7", "space_group": "C2/m", "property": "point defect", "of": {"defect": "F on O's site", "site": ["O", "2c", 0, 0, 0.5]}, "method": {"name": "HSE06 supercell at one k-point, with the atoms held where r²SCAN left them after a search in PBEsol, and corrected for its size", "program": "VASP 6.6.1, with our DFT code for the band gap and the permittivities, and pydefect 0.10.1 for the correction"}, "notes": ["Only the nearest neighbours are listed, so longer bonds may be left out.", "In such a compound of Ti, HSE06's gap may be too wide as well as too narrow, and the levels' depths err with it.", "The remaining notes are on the crystal's structure and ground state.", "In a wide-gap oxide of Ti, V, Nb, Ta, Mo or W, the gap in r²SCAN is typically 0 to 15% below the measured edge of absorption, by our tests."], "caution": "Some of these results are doubtful; see the notes after them.", "values": {"host_band_gap_eV": 4.86, "stable_charges": [1, 0], "further_charges_may_be_stable": true, "transition_levels": [{"charges": "+1/0", "above_valence_band_eV": 4.22, "below_conduction_band_eV": 0.65}]}, "structure": {"cell": {"a": 6.493, "b": 9.064, "c": 5.208, "beta": 100.72}, "sites": [["In", "4g", 0, 0.3117, 0], ["Ti", "4i", 0.2501, 0, 0.3994], ["O", "2c", 0, 0, 0.5], ["O", "4i", 0.429, 0, 0.7271], ["O", "8j", 0.2322, 0.1699, 0.2062]], "relaxed_in": "r²SCAN", "starting_structure": "a calculated one, made by putting other elements into a structure from the Materials Project or the Crystallography Open Database and relaxing it with the learned potential PET-OMat"}, "ground_state": {"method": "r²SCAN", "program": "our DFT code", "energy_above_hull_meV_per_atom": 33, "magnetic_order": "none"}, "notes_on_the_results": {"notes": ["Charges from +1 to −1 were calculated, in a supercell of 66 atoms whose images lie 10.4 Å apart. There, at one mean-value k-point, away from Γ, VASP relaxed eleven defect structures with PBEsol, and then, with r²SCAN, the best at each charge that the defect held. A relaxation stops, often at its first step in the second functional, once it is predicted to gain under 4 meV more in the first or 8 meV in the second, and that gain is counted. One that runs out of steps may have up to 50 meV left. The size correction (after Kumagai and Oba) uses a static permittivity of 10.6 to 18.1 by axis. Of three sites it is on the one that is lowest at a charge of +1, by 0.12 and 0.25 eV in PBEsol. Its other charges were started only there, and on another site its levels may differ.", "VASP then ran HSE06 on three of the defect's structures and on the perfect cell, with the atoms held. Those are the states that were stable in r²SCAN or might become so, and the hybrid hasn't tested any other charge. The valence-band top is the perfect cell's highest level, moved by r²SCAN's step from its k-point to the true top, and the gap of 4.9 eV is HSE06's by our DFT code.", "As the Fermi level rises through the gap, the defect's charge goes from +1 to 0. (+1/0) lies 4.22 eV above the valence-band top and 0.65 eV below the conduction-band bottom. No negative state was found to be stable in the gap (but no starting structure put a second electron into the first one's distortion).", "Counting from the valence-band top, the study from r²SCAN's energies, in the same gap, has (+1/0) at 3.89 eV. That study's energy at a charge of 0 isn't plain r²SCAN's, whose self-interaction tends to spread a carrier. The trapped electron's energy is taken from its orbital, as calculated in the same structure without that carrier.", "At a charge of +1, it has 2 Ti at 1.95 Å, where O had 2 Ti at 1.80 Å. At a charge of 0, with one unpaired electron and 86% of the atoms' spin on one Ti, it has 2 Ti at 1.89 to 1.99 Å, where O had 2 Ti at 1.80 Å.", "With self-interaction taken out, the study in r²SCAN traps an electron 0.97 eV from the conduction-band bottom, at a charge of 0. Methods can differ by half an eV or more on such a carrier, even on one structure.", "At a charge of −1 the extra electrons spread widely from each of the search's usual starting structures that settled in PBEsol, whose conduction band lies too low. So three distorted starting structures were relaxed again at a k-point where that band lies 0.09 eV higher. None gave a settled structure with those electrons localised in the gap. A DX centre isn't ruled out."], "on_the_method": {"known_error": "Twenty donors' levels were 0.13 eV from measured ones on average, but the eight deeper than 0.1 eV were 0.3 off and the worst 1.2."}}, "run_times": {"this_property": ["Our DFT code, r²SCAN single point (11 atoms, 64 k-points): 7 s on 4 vCPUs (AMD EPYC).", "Our DFT code, HSE06 single point with band energies (11 atoms, 36 k-points, bands at 5 k-points): 35 s on 16 vCPUs (AMD EPYC).", "Our DFT code, r²SCAN single point with band energies (11 atoms, 144 k-points, bands at 4 k-points): 9 s on 4 vCPUs (AMD EPYC).", "Our DFT code, r²SCAN DFPT Γ-point phonons, permittivity and Born charges with their ground state (11 atoms, 64 k-points, further k-points of its own for the field's response): 20 s on 16 vCPUs (AMD EPYC).", "pydefect, finite-size charge corrections, 14 runs: 2 to 3 s each on 4 vCPUs, summing to 29 s.", "Its runs, timed or not, include those on the perfect crystal, and the semilocal search for the defect's structures."]}}